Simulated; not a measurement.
{"formula": "Ca8Pt2Ag", "space_group": "Cm", "property": "relaxed structure and formation energy", "method": {"name": "r²SCAN", "program": "our DFT code", "known_error": "On alloys and other crystals with few anions or none in our tests, it missed measured formation enthalpies by 0.05 eV per atom and volumes by 1.5% on average. Its competing phases and elements may have used any of our builds. Put on one zero, their energies agreed within 0.13 meV per atom in nine of ten, but about one magnetic run in fifty ended in another state."}, "notes": ["A learned potential took the relaxation's first steps, and DFT finished it. No distortion of lower symmetry was looked for, except any that an order of spins or orbitals brings, so the crystal may be unstable against one.", "The values with spin–orbit coupling rest on a further run, with no atom moved. All the others leave it out. In our tests on six compounds, our DFT code and VASP differed by 0.01 eV per atom on average in the coupling's effect on the formation energy.", "The hull is built from a list of measured and predicted phases of these elements, in the same method. Most of those were relaxed by a learned potential and then loosely by DFT, which in a few left the potential's cell as it was.", "In our tests the cohesive energies of 22 transition metals missed by 0.4 eV per atom on average, and a compound carries its elements' errors in proportion.", "The states at the Fermi level are averaged over about 0.1 eV.", "A label such as Ca1 counts that element's sites, in the structure's order.", "The formation energy is relative to fcc Ca, fcc Pt and fcc Ag.", "Our list of phases has no other structure of this formula, so none was compared."], "values": {"formation_energy_eV_per_atom": -0.471, "energy_above_hull_meV_per_atom": 63, "cohesive_energy_eV_per_atom": 3.28, "band_gap_eV": 0.0, "states_at_fermi_level_per_eV_per_atom": 0.72, "unenhanced_sommerfeld_coefficient_mJ_per_K2_per_mol_of_atoms": 1.7, "density_g_per_cm3": 4.01, "volume_Å3_per_atom": 30.84, "magnetic_order": "none", "formation_energy_with_spin_orbit_eV_per_atom": -0.455, "band_gap_with_spin_orbit_eV": 0.0, "states_at_fermi_level_with_spin_orbit_per_eV_per_atom": 0.72, "dimensions_of_bonding": 3, "is_polar": true, "nearest_neighbours_Å": {"Ca–Pt": 2.93, "Ca–Ag": 3.19}, "neighbours": {"Ca1": "2 Pt at 3.06 Å, 1 Ag at 3.28 Å and 6 Ca at 3.54 to 3.91 Å", "Ca2 and Ca5": "2 Pt at 2.94 to 3.06 Å, 1 Ag at 3.30 to 3.43 Å and 8 Ca at 3.42 to 3.96 Å", "Ca3": "2 Pt at 3.12 and 3.15 Å, 1 Ag at 3.19 Å and 8 Ca at 3.58 to 3.92 Å", "Ca4": "2 Pt at 2.93 and 2.96 Å (109° apart), 1 Ag at 3.40 Å and 7 Ca at 3.42 to 3.75 Å", "Pt": "8 Ca at 2.93 to 3.15 Å [square antiprism]", "Ag": "8 Ca at 3.19 to 3.43 Å"}, "lowest_mixture_of_other_formulas": [{"formula": "Ca5Pt2", "space_group": "C2/c", "share_of_atoms": 0.636, "formation_energy_eV_per_atom": -0.738, "structure_is_from": "the Materials Project"}, {"formula": "Ca3Ag", "space_group": "Pnma", "share_of_atoms": 0.364, "formation_energy_eV_per_atom": -0.178, "structure_is_by_analogy": true}], "energy_above_that_mixture_meV_per_atom": 63}, "structure": {"cell": {"a": 8.987, "b": 13.146, "c": 5.926, "beta": 104.27}, "sites": [["Ca", "2a", 0, 0, 0], ["Ca", "2a", 0.2498, 0, 0.5939], ["Ca", "4b", 0.1215, 0.2632, 0.7934], ["Ca", "4b", 0.3219, 0.3659, 0.3794], ["Ca", "4b", 0.4239, 0.1347, 0.1998], ["Pt", "4b", 0.1246, 0.1859, 0.2975], ["Ag", "2a", 0.625, 0, 0.9108]], "relaxed_in": "r²SCAN", "before_relaxation": {"source": "a calculated one from the Alexandria database", "space_group": "Cm", "cell": {"a": 9.034, "b": 13.204, "c": 5.914, "beta": 104.3}, "sites": [["Ca", "2a", 0, 0, 0], ["Ca", "2a", 0.2466, 0, 0.5958], ["Ca", "4b", 0.1199, 0.2621, 0.7949], ["Ca", "4b", 0.3209, 0.3664, 0.3811], ["Ca", "4b", 0.4216, 0.1343, 0.2011], ["Pt", "4b", 0.123, 0.1859, 0.2986], ["Ag", "2a", 0.6236, 0, 0.9096]]}}, "notes_on_the_results": {"notes": ["No moments survive from a start with parallel spins."]}, "run_times": {"relaxation_and_ground_state": ["The learned potential PET-MAD, first guess at the structure, which DFT may not use (11 atoms): 12 s on 4 vCPUs (AMD EPYC).", "Our DFT code, r²SCAN single point, 2 runs (11 atoms): 23 s (96 k-points, light settings) and 55 s (30 k-points, spin-polarised) on 4 vCPUs (AMD EPYC).", "Our DFT code, r²SCAN single point, 2 runs (11 atoms): 16 s (96 k-points, spin-polarised, light settings) and 26 s (324 k-points) on 16 vCPUs (AMD EPYC).", "Our DFT code, r²SCAN relaxation (11 atoms, 135 k-points, 4 steps): 20 s on 16 vCPUs (AMD EPYC).", "Our DFT code, r²SCAN single point with band energies (11 atoms, 150 k-points, bands at 219 k-points): 46 s on 16 vCPUs (AMD EPYC).", "Our DFT code, r²SCAN single point with density of states (11 atoms, 75 k-points, 600-point k-mesh for the density of states): 19 s on 16 vCPUs (AMD EPYC).", "Our DFT code, r²SCAN+SOC single point with density of states (11 atoms, 75 k-points, 600-point k-mesh for the density of states): 67 s on 16 vCPUs (AMD EPYC).", "Together these used 58 vCPU-minutes."]}}